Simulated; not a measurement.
{"formula": "TiTaB2", "space_group": "Amm2", "property": "Bader charges", "method": {"name": "r²SCAN, with Bader's analysis of the density", "program": "our DFT code", "known_error": "In our tests on over 100 crystals, our DFT code's and VASP's mean charges of an element differed by 0.01 e in the median, and by about 0.3 e at most, in perchlorates, where our DFT code's match a calculation with all the electrons."}, "notes": ["A Bader charge is not an oxidation state: in a salt it's usually smaller, and in an alloy it also counts how the atoms share the space.", "Our own script averages the atoms' charges, and gives any maximum of the density on a bond between two like atoms of a non-metal or metalloid to those atoms.", "Electrons between the atoms, as in an electride, count as an atom's unless the density has a maximum there.", "The values leave out spin–orbit coupling."], "values": {"mean_charges_e": {"Ti": 1.4, "Ta": 1.0, "B": -1.2}, "mean_basin_volumes_Å3": {"Ti": 9.1, "Ta": 14.0, "B": 10.2}}, "structure": {"cell": {"a": 3.085, "b": 3.274, "c": 8.609}, "sites": [["Ti", "2a", 0, 0, 0], ["Ta", "2b", 0.5, 0, 0.2909], ["B", "2a", 0, 0, 0.7023], ["B", "2b", 0.5, 0, 0.5853]], "relaxed_in": "r²SCAN", "starting_structure": "a calculated one from the Open Quantum Materials Database"}, "ground_state": {"method": "r²SCAN", "program": "our DFT code", "energy_above_hull_meV_per_atom": 0, "magnetic_order": "none"}, "run_times": {"this_property": ["Our DFT code, r²SCAN single point with Bader charges (4 atoms, 4,800 k-points): 28 s on 4 vCPUs (AMD EPYC)."]}}